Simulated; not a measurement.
{"formula": "HoPtSb", "space_group": "F-43m", "property": "electronic permittivity and Born charges", "method": {"name": "HSE06 perturbation theory, with the ions held, on the structure from r²SCAN", "program": "our DFT code", "known_error": "In our tests of HSE06 on 19 crystals without moments, the electronic permittivity was typically 2% from the measured one, and at worst 35% too low, but no tested crystal had 4f in the core."}, "notes": ["The indices and the reflectance, at normal incidence, hold well below the gap and above the vibrations, and the polarisability is by Clausius and Mossotti's relation.", "The structure's stability wasn't tested in HSE06.", "The remaining notes are on the crystal's structure and ground state.", "Ho is calculated as trivalent, with its 4f electrons held in the core, so their moment and levels are left out. Its PAW file is pslibrary's, regenerated with an added f projector that was set by agreement with VASP.", "The ground state's band edges weren't searched for again with spin–orbit coupling, so its gap with that may be too wide. The ground state's two gaps alone don't show whether spin–orbit coupling has inverted the bands.", "With spin–orbit coupling a gap in r²SCAN is usually too narrow, unless the bands are inverted, so it needn't be nearer the real one than the gap without.", "The ground state's values with spin–orbit coupling are our DFT code's without it, plus the changes that VASP finds in r²SCAN, since our DFT code can't add it with our PAW files that hold 4f electrons in the core."], "caution": "Some of these results are doubtful; see the notes after them.", "values": {"electronic_permittivity": 15.8, "refractive_index": 3.97, "principal_refractive_indices": [3.973, 3.973, 3.973], "birefringence": 0.0, "reflectance_below_the_gap": 0.357, "electronic_polarisability_Å3_per_formula_unit": 13.9, "electronic_permittivity_tensor": [[15.8, 0, 0], [0, 15.8, 0], [0, 0, 15.8]], "born_charges_e": [{"site": "Ho", "mean": 1.92}, {"site": "Pt", "mean": -1.98}, {"site": "Sb", "mean": 0.06}]}, "structure": {"cell": {"a": 6.548}, "sites": [["Ho", "4a", 0, 0, 0], ["Pt", "4c", 0.25, 0.25, 0.25], ["Sb", "4b", 0.5, 0.5, 0.5]], "relaxed_in": "r²SCAN", "starting_structure": "a calculated one from the Materials Project"}, "ground_state": {"method": "r²SCAN", "program": "our DFT code", "energy_above_hull_meV_per_atom": 0, "magnetic_order_without_4f_moments": "none"}, "notes_on_the_results": {"notes": ["Where the gap without exact exchange is narrow or closed, as it is here, HSE06's electronic permittivity can be far off.", "Spin–orbit coupling more than halves the gap in r²SCAN, so these values, which leave it out, may be far off.", "The remaining notes are on the crystal's structure and ground state.", "Without spin–orbit coupling, a narrow gap in r²SCAN of a compound of Sb, Te, Hg or Tl can be too wide as well as too narrow."]}, "run_times": {"this_property": ["Our DFT code, HSE06 single point (3 atoms, 5×5×5 k-mesh): 13 s on 16 vCPUs (AMD EPYC).", "Our DFT code, HSE06 DFPT permittivity and Born charges with their ground state (3 atoms, 5×5×5 k-mesh, 8×8×8 non-uniform k-mesh for the field's response in a reduced basis, 3×3×3 k-mesh for the exact exchange in that response): 96 s on 16 vCPUs (AMD EPYC).", "Together these used 29 vCPU-minutes."]}}